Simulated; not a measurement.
{"formula": "TiV2Se6", "space_group": "C2/m", "property": "plasma frequency and Fermi velocity", "method": {"name": "r²SCAN+rVV10", "program": "The DFT code and BoltzTraP2 26.3.1", "known_error": "In our tests on 28 metals, its plasma frequencies missed the measured ones by 13% in the median and were mostly too high, most of all in the magnets Fe and FeSn, at 1.7 and 2.6 times the measured."}, "notes": ["BoltzTraP2 interpolated the bands from 783 irreducible k-points. The sums over the Fermi surface are at 300 K, without spin–orbit coupling. The plasma frequency is Drude's, unscreened. All electrons are taken to have one mean free path λ, which isn't calculated. Correlations that make electrons heavier are left out.", "These are the figures of the magnetic order that is given, and can change much with that order.", "The remaining notes are on the crystal's structure and ground state.", "Without a U, r²SCAN+rVV10 can turn an insulating sulfide or selenide with moments into a metal, as r²SCAN did GaV₄S₈ in our tests, though most such metals had no gap in HSE06 either.", "r²SCAN+rVV10 can give a metal moments that are too large, or that the real one lacks, and can choose the wrong order."], "caution": "The crystal's structure or ground state is in some doubt; see the notes after the results.", "structure": {"cell": {"a": 16.113, "b": 3.425, "c": 7.45, "beta": 109.75}, "sites": [["Ti", "2a", 0, 0, 0], ["V", "4i", 0.3269, 0, 0.6583], ["Se", "4i", 0.167, 0, 0.0923], ["Se", "4i", 0.1664, 0, 0.5814], ["Se", "4i", 0.4959, 0, 0.7489]], "relaxed_in": "r²SCAN+rVV10", "starting_structure": "a calculated one from the Alexandria database"}, "values": {"plasma_frequency_eV": 1.91, "rms_fermi_velocity_1e5_m_per_s": 3.38, "resistivity_times_mean_free_path_1e-16_ohm_m2": 57.7, "lowest_plasma_frequency_eV": 0.31, "highest_plasma_frequency_eV": 2.52, "resistivity_times_mean_free_path_along_best_axis_1e-16_ohm_m2": 33.0, "resistivity_times_mean_free_path_along_worst_axis_1e-16_ohm_m2": 909, "spin_polarisation_of_current_percent": -37}, "ground_state": {"method": "r²SCAN+rVV10", "program": "dft", "energy_above_hull_meV_per_atom": 15, "magnetic_order": "ferromagnetic", "kind_of_order_is_decided_in_this_method": false}, "notes_on_the_results": {"notes": ["The plasma frequency is 2.52 eV along b, 2.12 at 25° from [101] and 0.31 at 17° from [10−1], with a root mean square of 1.91.", "The resistivity times λ is 33.0 × 10⁻¹⁶ Ω m² along b, 48.6 at 25° from [101] and 909 at 17° from [10−1], with a harmonic mean of 57.7.", "The mean plasma frequency is 1.07 eV for the majority spin and 1.58 eV for the minority spin, which add in squares. In these sums the two spins have 0.22 and 0.05 states per eV and atom, with root-mean-square velocities of 2.09 and 6.69 × 10⁵ m/s. With one relaxation time, the current's spin polarisation is 37%, in favour of the minority spin.", "The remaining notes are on the crystal's structure and ground state.", "The magnetic order is undecided, since the lowest states are too close to rank with confidence."]}, "run_times": {"this_property": ["r²SCAN+rVV10 single point with band energies, 5 runs (9 atoms, 450 k-points, spin-polarised): from 18 s (bands at 112 k-points) to 46 s (bands at 783 k-points) on 16 vCPUs (AMD EPYC), summing to 2.6 min.", "BoltzTraP2, band interpolation and Boltzmann transport, 3 runs (9 atoms, 10 bands): from 6 s (112 irreducible k-points) to 10 s (783 irreducible k-points) on 4 vCPUs (AMD EPYC), summing to 22 s.", "Together these used 43 vCPU-minutes."]}}